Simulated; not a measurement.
{"series": "Cu adatoms at steps of Os", "what_changes": "the step", "about": "These values are gathered from the members' own records, and the series may have further members that aren't given here. A pair of members is compared in the methods that have both. The methods disagree on it if two put it in opposite orders, each by more than any stated margin, and it's otherwise too close to tell if one is within that margin. Signs are counted likewise. A percentage is null where the mean size is within the margin. Agreement between methods doesn't show that they're right.", "quantities": [{"quantity": "barrier for hopping along the step's foot, in eV", "methods_and_checks": ["Plane-wave PAW in the DFT code. Sites and paths were searched on a learned potential that was corrected to each member's first method, and were converged in every semilocal one, while any hybrid's values are single points. The steps lie only four to six rows apart, and wider terraces weren't tried. That, the slab's thinness and its k-mesh can each move a small value by a large part of itself. A barrier for hopping is the highest saddle on the lowest route that was found from the adatom's lowest site to a copy of it, less that site's energy. Against 5 measured barriers along steps, r²SCAN+rVV10's median error is 35% (0.27 eV), and against 10 measured Ehrlich–Schwoebel barriers it is 0.15 eV (120% of their mean size), with 0.68 eV the worst. PBEsol's are 39% and 136%, and RPBE's 30% and 98%. Always guessing the median measured value would err by 18% and 0.05 eV (44%), so both miss our marks. It was noticed afterwards that one measured descent probably counts from a trap at the step's brink. Counted so, r²SCAN+rVV10's median error falls to 0.10 eV (85%), which still misses. Real steps have kinks, at which descent can be easier."], "members": [{"member": "a B step (with a triangular microfacet) of Os(0001)", "r²SCAN+rVV10": 0.504, "PBEsol": 0.526, "RPBE": 0.439}, {"member": "an A step (with a square microfacet) of Os(0001)", "r²SCAN+rVV10": 0.674, "PBEsol": 0.682, "RPBE": 0.559}], "agreement": {"margin": 0.02, "all methods": {"on_each_member's_sign": {"agree": 2, "disagree": 0}, "on_each_pair's_order": {"agree": 1, "disagree": 0}}, "PBEsol against r²SCAN+rVV10": {"on_each_member's_sign": {"agree": 2, "disagree": 0}, "on_each_pair's_order": {"agree": 1, "disagree": 0}, "mean_difference": 0.015, "mean_absolute_difference_as_percent_of_the_mean_size": 2.5, "mean_absolute_difference_in_changes_between_members_as_percent_of_their_mean_size": 8.2}, "RPBE against r²SCAN+rVV10": {"on_each_member's_sign": {"agree": 2, "disagree": 0}, "on_each_pair's_order": {"agree": 1, "disagree": 0}, "mean_difference": -0.09, "mean_absolute_difference_as_percent_of_the_mean_size": 15.3, "mean_absolute_difference_in_changes_between_members_as_percent_of_their_mean_size": 29.4}}}, {"quantity": "Ehrlich–Schwoebel barrier, by a hop, in eV", "methods_and_checks": ["Plane-wave PAW in the DFT code. Sites and paths were searched on a learned potential that was corrected to each member's first method, and were converged in every semilocal one, while any hybrid's values are single points. The steps lie only four to six rows apart, and wider terraces weren't tried. That, the slab's thinness and its k-mesh can each move a small value by a large part of itself. An Ehrlich–Schwoebel barrier is the descent's saddle less that of the terrace's hop. Against 5 measured barriers along steps, r²SCAN+rVV10's median error is 35% (0.27 eV), and against 10 measured Ehrlich–Schwoebel barriers it is 0.15 eV (120% of their mean size), with 0.68 eV the worst. PBEsol's are 39% and 136%, and RPBE's 30% and 98%. Always guessing the median measured value would err by 18% and 0.05 eV (44%), so both miss our marks. It was noticed afterwards that one measured descent probably counts from a trap at the step's brink. Counted so, r²SCAN+rVV10's median error falls to 0.10 eV (85%), which still misses. Real steps have kinks, at which descent can be easier."], "members": [{"member": "a B step (with a triangular microfacet) of Os(0001)", "r²SCAN+rVV10": 0.345, "PBEsol": 0.314, "RPBE": 0.245}, {"member": "an A step (with a square microfacet) of Os(0001)"}]}, {"quantity": "energy at the step's foot, from the terrace, in eV", "methods_and_checks": ["Plane-wave PAW in the DFT code. Sites and paths were searched on a learned potential that was corrected to each member's first method, and were converged in every semilocal one, while any hybrid's values are single points. The steps lie only four to six rows apart, and wider terraces weren't tried. That, the slab's thinness and its k-mesh can each move a small value by a large part of itself. It is negative where the step's foot binds the adatom more strongly than the terrace does. It wasn't checked against measurements."], "members": [{"member": "a B step (with a triangular microfacet) of Os(0001)", "r²SCAN+rVV10": -0.508, "PBEsol": -0.546, "RPBE": -0.37}, {"member": "an A step (with a square microfacet) of Os(0001)"}]}, {"quantity": "adsorption energy at the step's foot, in eV", "methods_and_checks": ["Plane-wave PAW in the DFT code. Sites and paths were searched on a learned potential that was corrected to each member's first method, and were converged in every semilocal one, while any hybrid's values are single points. The steps lie only four to six rows apart, and wider terraces weren't tried. That, the slab's thinness and its k-mesh can each move a small value by a large part of itself. An adsorption energy is from the clean slab and the free atom, and is negative where the atom binds. Against 26 measured adsorption energies of metal atoms, nearly all on metals, r²SCAN+rVV10's median error is 26% (0.53 eV; always guessing the measured median gives 15%), and it binds too strongly in 21. That misses our mark of 10%."], "members": [{"member": "a B step (with a triangular microfacet) of Os(0001)", "r²SCAN+rVV10": -4.283, "PBEsol": -4.268, "RPBE": -3.265}, {"member": "an A step (with a square microfacet) of Os(0001)", "r²SCAN+rVV10": -4.709, "PBEsol": -4.643, "RPBE": -3.628}], "agreement": {"margin": 0.02, "all methods": {"on_each_member's_sign": {"agree": 2, "disagree": 0}, "on_each_pair's_order": {"agree": 1, "disagree": 0}}, "PBEsol against r²SCAN+rVV10": {"on_each_member's_sign": {"agree": 2, "disagree": 0}, "on_each_pair's_order": {"agree": 1, "disagree": 0}, "mean_difference": 0.0405, "mean_absolute_difference_as_percent_of_the_mean_size": 0.9, "mean_absolute_difference_in_changes_between_members_as_percent_of_their_mean_size": 12.0}, "RPBE against r²SCAN+rVV10": {"on_each_member's_sign": {"agree": 2, "disagree": 0}, "on_each_pair's_order": {"agree": 1, "disagree": 0}, "mean_difference": 1.05, "mean_absolute_difference_as_percent_of_the_mean_size": 23.3, "mean_absolute_difference_in_changes_between_members_as_percent_of_their_mean_size": 14.8}}}]}